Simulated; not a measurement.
{"material": "amorphous SiO₂/largely crystalline HfO₂ with an oxide layer of 75% Lu and 25% Gd", "family": "dipole layers between amorphous silica and largely crystalline hafnia", "design": {"dopant": "Lu", "codopant": "Gd", "share": 25}, "added_cations_1e14_per_cm2": {"Gd": 1.81, "Lu": 5.44}, "method": "Learned potentials made this structure. NEP89 quenched the two films, and PET-MAD relaxed them, and then, with every mass set to 25 u, melted the middle of the stack at 5000 K, held it at 3200 K for 4.5 ps, cooled it to 1400 K in 9 ps and then to 100 K, and relaxed it. r²SCAN in VASP at 420 eV (PAW, Γ point, dipole correction) then relaxed it for up to 12 steps, towards 0.12 eV/Å. Atoms tagged 0 stayed where the potentials put them, and those tagged 2 moved as one body. A threshold shift is the vacuum step of a blank, which is the same stack with a layer of HfO₂, less this stack's. The learned potential is poor for open 4f shells, so it melted Y in place of Gd, and only the DFT relaxation tells the two apart. There Gd is trivalent, with its 4f electrons held in the core, so their levels are left out of the gap. Our DFT code has no PAW file of Eu, Gd or Yb with 4f in the core, so VASP calculated these cells. The undoped ones are our DFT code's.", "check_against_measurements": "This method missed its check: for six elements, differences between mean shifts were 0.32 V off, where 0.25 was allowed and predicting no change gives 0.44. That supports a large change's direction, and not its size. The other quantities are unchecked. Measured with Gd alone, in other stacks: about −0.35 V from a cap of unknown dose, though +0.11 V without the gate's silicon overlayer (Caraveo-Frescas et al., Applied Physics Letters, 2012). No measured shift was compared for Lu.", "limits": "There is no silicon channel, gate metal or fixed charge, and the layer was put at the interface by hand. The potentials have no explicit long-range electrostatics. PET-MAD's energies favour large dipoles more than r²SCAN's do, so it probably exaggerates differences between layers. The slab's free faces can set its gap. The melt's height is fixed by an assumed volume for each oxide, which the added thickness mostly repeats.", "note": "This is one small glass. Its step scatters from glass to glass by 0.6 to 1.2 V, depending on the layer, so only the mean of many is a prediction. A state's shares are of its weight inside VASP's PAW spheres, and another division would give other shares.", "zero_of_the_shifts": "The blank only adds HfO₂ to HfO₂, which should shift nothing, yet its vacuum step lies 0.26 ± 0.05 V from that of the stack with no layer, for an unknown cause. So the zero of these shifts is unsure by about that much, and those from the blank were mostly more negative than the measured ones.", "threshold_shift_of_all_cells_V": {"mean": -0.373, "standard_error": 0.072, "cells": 128, "mean_from_the_stack_with_no_layer": -0.108}, "r2SCAN": {"vacuum_step_hafnia_less_silica_eV": -1.669, "slab_gap_eV": 3.905, "highest_filled_state_shares": {"O": 0.98, "Si": 0.01, "Hf": 0.0, "Gd": 0.0, "Lu": 0.01}, "lowest_empty_state_shares": {"O": 0.14, "Si": 0.0, "Hf": 0.86, "Gd": 0.0, "Lu": 0.0}, "threshold_shift_V": 0.703, "largest_force_left_eV_per_angstrom": 0.89, "dopants": {"Gd": {"effective_coordination_number": 4.44, "oxygen_bond_angstrom": 2.231, "share_of_its_oxygens_on_Si": 0.44, "share_of_its_oxygens_on_Hf": 0.56}, "Lu": {"effective_coordination_number": 5.09, "oxygen_bond_angstrom": 2.197, "share_of_its_oxygens_on_Si": 0.52, "share_of_its_oxygens_on_Hf": 0.52}}, "Si_O_Si_bridges": 38, "oxygens_on_one_Si": 20, "O_O_bonds": 0}, "HSE06_on_that_structure": {"slab_gap_eV": 5.14}, "structure_from_the_learned_potentials": {"cell_angstrom": [10.5, 10.5, 29.0], "elements": "O Si Si Si O O O Si O O O O O O O Si O O Si Si O O Si O O Si O O Si O Si O Si O Si O O O Si O O O O O Si Si O O O Si O O O O Si O O Si O O O O O Si O Si O Si Si Si O O O O Hf O O O Hf Hf O Hf O Hf Hf O O Hf O O O O Hf O O O O Hf Hf O O O Hf O O Hf O O O O Hf O Hf Hf O O Hf Hf Hf O O O O O O O O O Hf O O Hf Hf Hf Hf O O O O Hf O O O O Gd O O O O O Lu O O Lu Gd Lu O Lu O Lu O O O Lu", "tags": "00010101100101010011101101110001011110000001000010010101011110101100010112121211111222221212111212222222112122211212121121221211112122121122211111111111111111111111", "positions_angstrom": [[7.743, 0.365, 5.586], [9.655, 6.299, 8.204], [7.18, 1.645, 6.461], [9.464, 7.784, 10.732], [1.966, 5.513, 5.788], [2.335, 3.542, 9.598], [10.245, 7.582, 7.419], [1.508, 2.144, 9.882], [1.562, 3.738, 12.825], [6.762, 8.245, 5.391], [7.498, 1.3, 8.039], [3.321, 5.558, 12.071], [8.402, 5.485, 7.554], [2.43, 1.651, 11.222], [0.429, 5.288, 8.126], [1.245, 2.286, 12.2], [3.124, 0.401, 6.812], [3.268, 7.054, 7.55], [2.241, 3.504, 18.751], [3.733, 6.801, 11.095], [4.514, 7.849, 12.063], [9.973, 4.476, 5.834], [5.154, 2.864, 14.623], [4.85, 1.237, 14.571], [5.882, 6.712, 7.379], [1.697, 8.844, 10.188], [8.033, 8.438, 11.062], [7.062, 10.488, 10.148], [1.796, 0.036, 7.682], [5.55, 1.588, 6.261], [4.544, 6.226, 8.137], [0.232, 2.437, 10.888], [3.195, 3.532, 8.228], [9.244, 6.563, 9.727], [9.042, 7.104, 13.49], [0.829, 1.362, 13.447], [10.085, 7.445, 12.208], [1.057, 1.199, 8.576], [6.973, 10.341, 8.588], [4.412, 6.795, 5.252], [4.245, 4.676, 7.754], [9.366, 8.758, 5.4], [4.045, 2.17, 8.337], [4.613, 6.359, 9.764], [7.913, 9.271, 5.98], [8.308, 4.665, 6.157], [7.144, 5.593, 5.353], [2.264, 9.379, 8.728], [8.651, 8.693, 13.875], [2.872, 6.86, 5.972], [5.365, 10.351, 8.23], [4.886, 3.491, 16.112], [7.734, 9.245, 7.629], [1.926, 9.66, 11.557], [6.051, 6.814, 5.767], [2.367, 5.198, 14.724], [7.751, 3.126, 6.131], [7.548, 9.91, 11.566], [3.59, 4.114, 19.468], [5.06, 6.06, 14.974], [9.992, 6.582, 14.641], [1.903, 3.441, 7.216], [0.049, 8.785, 10.063], [0.908, 4.65, 6.694], [2.364, 7.383, 10.429], [1.81, 9.124, 15.58], [0.64, 10.018, 6.711], [0.274, 8.526, 6.22], [4.538, 0.976, 7.379], [2.87, 4.587, 13.27], [1.712, 7.989, 5.582], [8.713, 0.284, 12.262], [3.802, 6.214, 17.848], [2.191, 5.647, 21.927], [9.736, 2.126, 19.5], [10.164, 2.152, 21.72], [0.782, 0.392, 20.099], [2.192, 9.148, 21.93], [4.858, 2.287, 19.605], [4.879, 8.962, 19.715], [8.623, 9.272, 17.881], [9.993, 5.804, 19.489], [1.006, 5.97, 18.185], [3.658, 9.146, 23.327], [6.322, 0.403, 22.225], [7.437, 2.155, 21.928], [4.91, 5.653, 21.743], [6.322, 7.401, 22.226], [0.777, 9.077, 18.204], [4.953, 0.4, 23.7], [5.997, 9.066, 18.046], [7.768, 3.903, 23.744], [3.88, 5.198, 16.129], [3.626, 7.36, 19.984], [8.983, 4.036, 19.386], [7.435, 9.153, 21.93], [9.628, 3.738, 16.028], [3.658, 2.146, 23.327], [8.914, 2.152, 23.308], [10.207, 7.402, 23.675], [7.766, 0.404, 23.743], [10.163, 5.651, 21.72], [3.656, 5.647, 23.325], [4.909, 9.152, 21.744], [0.827, 7.477, 20.142], [1.795, 0.318, 18.308], [2.51, 7.396, 23.744], [2.251, 7.795, 16.384], [2.51, 3.897, 23.743], [4.953, 7.398, 23.701], [1.078, 0.397, 22.208], [6.369, 5.6, 18.014], [9.871, 9.153, 19.651], [1.078, 3.896, 22.205], [0.991, 3.673, 19.822], [2.509, 0.396, 23.748], [4.943, 5.693, 19.524], [8.914, 5.65, 23.308], [8.68, 9.331, 15.813], [3.376, 9.545, 18.555], [10.208, 3.898, 23.676], [6.176, 7.363, 20.016], [10.205, 0.401, 23.676], [4.953, 3.9, 23.702], [0.2, 9.337, 15.52], [4.91, 2.153, 21.744], [8.678, 0.37, 19.849], [2.378, 0.052, 16.29], [7.403, 7.344, 18.005], [2.096, 3.845, 17.18], [2.192, 2.145, 21.93], [2.226, 7.528, 18.488], [1.077, 7.398, 22.206], [8.913, 9.151, 23.308], [7.207, 0.376, 18.298], [7.436, 5.652, 21.929], [5.476, 1.464, 17.904], [8.202, 2.072, 18.038], [7.768, 7.401, 23.742], [6.322, 3.902, 22.226], [10.163, 9.151, 21.72], [0.324, 1.631, 17.825], [7.378, 7.753, 16.026], [7.01, 0.078, 16.109], [0.412, 5.475, 16.107], [7.687, 6.389, 13.138], [9.132, 0.706, 14.957], [8.989, 5.996, 17.593], [6.282, 9.994, 12.599], [2.133, 9.21, 14.007], [3.908, 9.728, 12.893], [4.746, 9.046, 14.73], [2.889, 1.94, 18.936], [7.249, 0.982, 14.001], [0.18, 1.955, 15.617], [4.791, 10.383, 16.277], [5.881, 0.394, 20.097], [7.939, 4.092, 17.385], [6.019, 3.852, 20.053], [0.132, 9.816, 13.109], [6.707, 2.965, 14.229], [8.772, 7.424, 19.673], [4.092, 3.576, 13.601], [6.09, 7.496, 14.024]]}, "structure_after_r2SCAN": {"cell_angstrom": [10.5, 10.5, 29.0], "elements": "O Si Si Si O O O Si O O O O O O O Si O O Si Si O O Si O O Si O O Si O Si O Si O Si O O O Si O O O O O Si Si O O O Si O O O O Si O O Si O O O O O Si O Si O Si Si Si O O O O Hf O O O Hf Hf O Hf O Hf Hf O O Hf O O O O Hf O O O O Hf Hf O O O Hf O O Hf O O O O Hf O Hf Hf O O Hf Hf Hf O O O O O O O O O Hf O O Hf Hf Hf Hf O O O O Hf O O O O Gd O O O O O Lu O O Lu Gd Lu O Lu O Lu O O O Lu", "tags": "00010101100101010011101101110001011110000001000010010101011110101100010112121211111222221212111212222222112122211212121121221211112122121122211111111111111111111111", "positions_angstrom": [[7.743, 0.365, 5.586], [9.655, 6.299, 8.204], [7.18, 1.645, 6.461], [9.587, 7.694, 10.786], [1.966, 5.513, 5.788], [2.31, 3.586, 9.578], [10.245, 7.582, 7.419], [1.459, 2.197, 9.831], [1.386, 3.688, 12.784], [6.762, 8.245, 5.391], [7.498, 1.3, 8.039], [3.305, 5.422, 12.004], [8.402, 5.485, 7.554], [2.35, 1.68, 11.152], [0.429, 5.288, 8.126], [1.122, 2.234, 12.117], [3.124, 0.401, 6.812], [3.268, 7.054, 7.55], [2.418, 3.141, 18.65], [3.753, 6.703, 11.102], [4.584, 7.675, 12.098], [9.973, 4.476, 5.834], [4.956, 2.477, 14.334], [4.788, 0.814, 14.313], [5.882, 6.712, 7.379], [1.798, 8.823, 10.205], [8.142, 8.318, 11.089], [7.072, 10.356, 10.15], [1.796, 0.036, 7.682], [5.55, 1.588, 6.261], [4.544, 6.226, 8.137], [0.135, 2.45, 10.798], [3.195, 3.532, 8.228], [9.342, 6.537, 9.734], [9.164, 6.996, 13.494], [0.81, 1.196, 13.309], [10.229, 7.314, 12.23], [1.057, 1.199, 8.576], [6.973, 10.341, 8.588], [4.412, 6.795, 5.252], [4.245, 4.676, 7.754], [9.366, 8.758, 5.4], [4.045, 2.17, 8.337], [4.621, 6.315, 9.761], [7.913, 9.271, 5.98], [8.308, 4.665, 6.157], [7.144, 5.593, 5.353], [2.264, 9.379, 8.728], [8.847, 8.618, 13.806], [2.872, 6.86, 5.972], [5.365, 10.351, 8.23], [4.633, 2.991, 15.848], [7.734, 9.245, 7.629], [2.118, 9.647, 11.554], [6.051, 6.814, 5.767], [2.478, 5.067, 14.632], [7.751, 3.126, 6.131], [7.614, 9.774, 11.549], [3.81, 3.773, 19.278], [5.242, 5.6, 14.893], [10.082, 6.588, 14.714], [1.903, 3.441, 7.216], [0.129, 8.801, 10.199], [0.908, 4.65, 6.694], [2.393, 7.339, 10.455], [1.912, 8.887, 15.535], [0.64, 10.018, 6.711], [0.274, 8.526, 6.22], [4.538, 0.976, 7.379], [2.792, 4.418, 13.144], [1.712, 7.989, 5.582], [8.766, 0.183, 12.226], [3.957, 5.917, 17.721], [2.399, 5.29, 21.835], [9.917, 1.804, 19.452], [10.372, 1.795, 21.628], [0.961, 0.043, 20.037], [2.4, 8.79, 21.838], [5.027, 1.956, 19.538], [5.045, 8.614, 19.651], [8.773, 9.008, 17.787], [10.144, 5.549, 19.422], [1.179, 5.619, 18.164], [3.866, 8.789, 23.235], [6.53, 0.046, 22.133], [7.645, 1.797, 21.836], [5.118, 5.295, 21.651], [6.53, 7.044, 22.134], [0.917, 8.751, 18.132], [5.161, 0.043, 23.608], [6.15, 8.773, 17.982], [7.976, 3.546, 23.652], [3.958, 4.845, 16.021], [3.809, 6.984, 19.892], [9.237, 3.741, 19.309], [7.643, 8.796, 21.838], [9.696, 3.502, 16.062], [3.866, 1.789, 23.235], [9.122, 1.794, 23.216], [10.415, 7.045, 23.583], [7.974, 0.047, 23.651], [10.371, 5.294, 21.628], [3.864, 5.289, 23.233], [5.117, 8.795, 21.652], [1.009, 7.161, 20.061], [1.928, -0.024, 18.247], [2.718, 7.039, 23.651], [2.213, 7.486, 16.305], [2.718, 3.539, 23.651], [5.161, 7.041, 23.608], [1.286, 0.04, 22.116], [6.531, 5.32, 17.904], [10.004, 8.858, 19.583], [1.286, 3.539, 22.113], [1.226, 3.269, 19.78], [2.717, 0.039, 23.656], [5.113, 5.373, 19.402], [9.122, 5.293, 23.216], [8.826, 9.17, 15.74], [3.477, 9.198, 18.609], [10.416, 3.541, 23.584], [6.348, 7.026, 19.928], [10.413, 0.044, 23.584], [5.161, 3.543, 23.609], [0.352, 9.406, 15.473], [5.118, 1.796, 21.652], [8.846, 0.06, 19.766], [2.648, -0.286, 16.285], [7.564, 7.069, 17.88], [2.173, 3.526, 17.098], [2.4, 1.788, 21.837], [2.387, 7.2, 18.411], [1.285, 7.04, 22.113], [9.121, 8.794, 23.216], [7.367, 0.092, 18.232], [7.644, 5.295, 21.836], [5.641, 1.168, 17.838], [8.363, 1.785, 17.998], [7.976, 7.044, 23.65], [6.53, 3.545, 22.134], [10.371, 8.794, 21.628], [0.492, 1.294, 17.798], [7.515, 7.54, 15.918], [7.099, -0.177, 16.022], [0.538, 5.258, 16.009], [7.815, 6.268, 13.159], [9.145, 0.593, 14.978], [9.14, 5.72, 17.543], [6.388, 9.779, 12.631], [2.21, 8.978, 13.95], [4.067, 9.563, 12.952], [4.774, 8.677, 14.742], [3.08, 1.584, 18.834], [7.388, 0.816, 13.93], [0.301, 1.713, 15.578], [4.964, 10.088, 16.162], [6.066, 0.05, 20.015], [8.111, 3.815, 17.425], [6.202, 3.514, 19.963], [0.32, 9.629, 12.998], [6.496, 2.706, 13.926], [8.924, 7.147, 19.579], [3.849, 3.185, 13.364], [6.112, 7.167, 14.029]]}, "run_times": ["melt and quench of 2 cells with the learned potential PET-MAD, 64 runs (164 atoms): 4,223 to 5,994 s each on 4 vCPUs (AMD EPYC).", "r²SCAN relaxation in VASP, 128 runs (164 atoms): 2,207 to 19,687 s each on 16 vCPUs (AMD EPYC, Intel Xeon).", "HSE06 single point in VASP, 4 runs (164 atoms): 1,446 to 2,193 s each on 16 vCPUs (AMD EPYC)."]}